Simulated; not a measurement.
{"material": "amorphous Hf₅₃Al₂₇Si₂₀ oxide", "family": "amorphous high-κ oxides", "design": {"base": "Hf", "second": "Al", "second_percent": 27, "third": "Si", "third_percent": 20, "fourth": null, "fourth_percent": 0, "nitrogen": 0}, "nominal_atomic_percent": {"Al": 9.42, "Hf": 18.5, "O": 65.1, "Si": 6.98}, "method": "One cell of this glass, which learned potentials quenched from the melt and DFT then relaxed. One cell's values scatter about the glass's. Springs kept the hot anions from pairing. So fast a quench leaves more disorder than a real glass has, and the composition may really crystallise or unmix. VASP then calculated the cells in r²SCAN+rVV10 at one k-point, without spin. A cell counts as relaxed if no force is over 0.15 eV/Å. A learned potential proposes how the ions follow a strain or a field, and directions in which it slides are pinned. That can leave one cell's modulus a fifth too high. The moduli are Voigt's averages, an upper bound. Neighbours are counted within 1.32 times the cation's usual distance to its three nearest anions, and their means are over the cations. The mean bond length averages each kind of bond's median. The formation energy is from the elements' crystals and molecules, whose runs had their own cutoff and k-meshes, with no correction. The electrons' responses are plain r²SCAN's. The spectrum is of independent electrons on a finer mesh, with the empty bands raised by HSE06's shift. Tauc's line is fitted where α is 30,000 to 200,000 per cm, and no gap is given where it ends well below the cells' lowest transitions. The index is at 633 nm, from ε∞ in a finite field, with that spectrum's dispersion.", "check_against_measurements": {"summary": "Against measurements on dense films and bulk glasses of oxides and oxynitrides, this method's mean error, and its root-mean-square error in a change, were: density 1% low and 5% (45 cases); Young's modulus 18% low and 21% (29 cases); index 1% high and 3% (34 cases); dielectric constant κ 3% low and 37% (76 cases); Tauc gap 13% low and 23% (31 cases, and 1 with no value). Over amorphous materials of all sorts, they were 1% high and 2% for 50 bond lengths, and 1% high and 13% for 53 coordination numbers. No formation energy or thermal conductivity was compared.", "properties": {"density": {"bar": "met", "least_change_taken_as_resolved": "12%"}, "Young's modulus": {"bar": "missed, with an error in a change of 21% (23% among films), against a bar of 11% and 64% for predicting no change", "least_change_taken_as_resolved": "26%"}, "refractive index": {"bar": "missed, with an error in a change of 4.1% among films, against a bar of 3.5% and 19% for predicting no change", "least_change_taken_as_resolved": "7%"}, "dielectric constant κ": {"bar": "missed, with an error in a change of 37% (45% among films), against a bar of 15% and 90% for predicting no change", "least_change_taken_as_resolved": "57%"}, "Tauc gap": {"bar": "missed, with an error in a change of 23%, against a bar of 9% and 39% for predicting no change", "least_change_taken_as_resolved": "26%"}, "mean bond length": {"bar": "missed, with an error in a change of 2.7% among films, against a bar of 2% and 22% for predicting no change", "least_change_taken_as_resolved": "4%"}, "mean coordination number": {"bar": "missed, with an error in a change of 13% (15% among films), against a bar of 10% and 69% for predicting no change", "least_change_taken_as_resolved": "17%"}}}, "atoms_in_the_cell": {"Al": 8, "Hf": 19, "O": 64, "Si": 7}, "density_g_per_cm3": 6.736, "youngs_modulus_gpa": 120.121, "mean_coordination": 5.618, "mean_bond_length_angstrom": 1.988, "formation_energy_ev_per_atom": -3.454, "static_dielectric_constant": 14.493, "refractive_index": 1.882, "tauc_gap_ev": 5.836, "bulk_modulus_gpa": 80.648, "shear_modulus_gpa": 47.981, "electronic_dielectric_constant": 3.46, "hse06_gap_between_levels_at_gamma_ev": 5.535, "failures": [], "structure_from_the_learned_potential": {"cubic_cell_side_angstrom": 10.616, "positions_angstrom": {"Al": [[9.88, 0.377, 3.67], [7.349, 0.053, 9.517], [2.163, 5.744, 6.668], [6.899, 3.319, 3.908], [0.501, 7.98, 8.593], [1.847, 7.128, 4.309], [4.888, 4.112, 6.135], [5.486, 8.26, 8.536]], "Hf": [[7.522, 5.885, 2.118], [6.945, 6.693, 5.308], [10.467, 3.186, 1.903], [5.039, 3.833, 1.08], [0.097, 0.302, 10.397], [3.804, 8.964, 5.582], [7.391, 1.546, 1.416], [0.503, 6.31, 1.005], [1.315, 1.342, 5.6], [3.649, 6.872, 2.007], [3.28, 3.078, 8.34], [4.572, 1.574, 3.515], [1.847, 9.654, 2.358], [3.122, 1.439, 0.596], [2.61, 10.269, 8.284], [6.758, 9.715, 4.251], [9.851, 4.292, 4.91], [8.695, 8.799, 1.72], [2.374, 4.057, 3.929]], "O": [[10.487, 1.815, 9.068], [4.681, 6.962, 9.333], [2.223, 10.158, 6.26], [10.583, 7.386, 10.106], [2.953, 8.573, 3.751], [6.835, 3.548, 2.076], [8.211, 2.937, 5.096], [8.432, 1.942, 7.468], [0.619, 9.825, 8.745], [9.309, 1.557, 2.526], [7.125, 7.705, 0.763], [8.869, 2.763, 0.501], [5.318, 3.182, 4.703], [5.298, 5.75, 1.686], [2.32, 7.965, 8.781], [7.191, 0.449, 5.672], [0.646, 6.554, 7.296], [2.818, 7.21, 5.924], [4.977, 3.132, 7.58], [9.094, 4.074, 8.698], [4.351, 9.285, 7.616], [1.116, 1.879, 0.878], [3.6, 3.4, 10.346], [9.387, 6.902, 1.892], [9.257, 4.497, 3.002], [5.575, 8.183, 5.096], [7.995, 8.618, 5.629], [7.039, 5.146, 4.002], [7.67, 5.117, 0.16], [3.605, 1.109, 9.279], [1.542, 7.476, 2.326], [9.787, 0.871, 5.409], [7.991, 10.085, 8.055], [0.554, 2.927, 4.058], [2.115, 10.248, 0.211], [5.989, 9.436, 9.872], [4.805, 10.481, 4.527], [3.074, 4.296, 6.087], [6.665, 1.442, 3.394], [5.098, 1.754, 1.381], [8.679, 10.351, 0.114], [2.744, 5.326, 8.39], [0.978, 0.092, 3.834], [6.921, 7.717, 7.694], [7.267, 7.614, 3.291], [10.33, 4.603, 0.283], [3.209, 5.937, 3.693], [2.658, 6.321, 0.273], [6.782, 1.519, 10.146], [1.04, 5.406, 5.006], [0.315, 7.885, 4.929], [2.101, 1.667, 7.447], [6.702, 9.974, 1.821], [10.573, 9.685, 1.564], [2.871, 2.091, 4.632], [3.721, 3.432, 2.493], [1.31, 4.634, 2.238], [4.521, 8.541, 1.372], [8.69, 9.775, 3.447], [3.217, 0.488, 2.386], [10.586, 3.172, 6.652], [5.707, 5.598, 6.292], [9.625, 8.164, 7.393], [9.057, 6.069, 5.756]], "Si": [[8.859, 4.183, 10.288], [9.735, 2.747, 8.003], [10.224, 7.165, 6.157], [5.99, 8.864, 0.819], [3.12, 6.641, 9.327], [8.339, 1.491, 5.938], [8.08, 8.752, 7.233]]}}, "structure_relaxed_by_dft": {"cubic_cell_side_angstrom": 10.598, "positions_angstrom": {"Al": [[9.879, 0.349, 3.659], [7.317, 0.102, 9.491], [2.158, 5.727, 6.636], [6.898, 3.299, 3.93], [0.49, 7.984, 8.582], [1.851, 7.113, 4.288], [4.88, 4.099, 6.128], [5.477, 8.262, 8.515]], "Hf": [[7.512, 5.857, 2.151], [6.936, 6.679, 5.327], [10.431, 3.184, 1.902], [5.145, 3.812, 1.013], [0.091, 0.325, 10.398], [3.796, 8.956, 5.564], [7.395, 1.496, 1.434], [0.497, 6.295, 1.002], [1.324, 1.334, 5.568], [3.646, 6.842, 2.0], [3.269, 3.072, 8.324], [4.575, 1.568, 3.499], [1.861, 9.629, 2.333], [3.125, 1.482, 0.617], [2.594, 10.262, 8.264], [6.746, 9.698, 4.247], [9.846, 4.294, 4.906], [8.675, 8.77, 1.713], [2.404, 4.039, 3.875]], "O": [[10.502, 1.85, 9.064], [4.672, 6.958, 9.309], [2.206, 10.134, 6.238], [10.547, 7.392, 10.094], [2.986, 8.542, 3.714], [6.856, 3.509, 2.123], [8.211, 2.926, 5.103], [8.437, 1.924, 7.468], [0.605, 9.827, 8.742], [9.302, 1.543, 2.533], [7.106, 7.679, 0.752], [8.854, 2.727, 0.503], [5.306, 3.174, 4.695], [5.282, 5.71, 1.7], [2.306, 7.969, 8.763], [7.173, 0.438, 5.687], [0.651, 6.544, 7.279], [2.819, 7.196, 5.904], [4.971, 3.109, 7.568], [9.03, 4.071, 8.686], [4.338, 9.283, 7.602], [1.108, 1.893, 0.891], [3.635, 3.412, 10.319], [9.357, 6.88, 1.887], [9.232, 4.504, 3.001], [5.571, 8.167, 5.112], [8.002, 8.606, 5.617], [7.028, 5.129, 4.025], [7.525, 5.013, 0.182], [3.569, 1.122, 9.271], [1.526, 7.445, 2.339], [9.778, 0.864, 5.393], [7.994, 10.076, 8.062], [0.559, 2.933, 4.035], [2.102, 10.253, 0.224], [5.985, 9.435, 9.848], [4.791, 10.458, 4.517], [3.069, 4.277, 6.067], [6.669, 1.407, 3.411], [5.119, 1.737, 1.382], [8.632, 10.378, 0.136], [2.73, 5.32, 8.367], [0.996, 0.085, 3.814], [6.916, 7.715, 7.678], [7.242, 7.594, 3.291], [10.226, 4.622, 0.3], [3.22, 5.914, 3.69], [2.635, 6.321, 0.262], [6.759, 1.573, 10.132], [1.05, 5.404, 4.975], [0.327, 7.887, 4.913], [2.105, 1.666, 7.412], [6.68, 9.937, 1.823], [10.55, 9.664, 1.562], [2.876, 2.085, 4.607], [3.737, 3.408, 2.43], [1.31, 4.629, 2.202], [4.491, 8.517, 1.336], [8.669, 9.754, 3.435], [3.214, 0.494, 2.381], [10.568, 3.206, 6.648], [5.703, 5.581, 6.314], [9.619, 8.162, 7.383], [9.046, 6.068, 5.747]], "Si": [[8.773, 4.15, 10.274], [9.722, 2.763, 7.997], [10.212, 7.167, 6.142], [5.969, 8.838, 0.805], [3.107, 6.638, 9.303], [8.331, 1.476, 5.936], [8.076, 8.755, 7.222]]}}, "run_times": ["melt and quench on the learned potential PET-MAD-S 1.6 (with VASP's single points, to correct its pressure), 6 runs (98 to 103 atoms): 4,706 to 5,790 s each on 4 vCPUs (AMD EPYC).", "r²SCAN+rVV10 relaxation in VASP, 6 runs (98 to 103 atoms): 281 to 728 s each on 16 vCPUs (AMD EPYC, Intel Xeon).", "r²SCAN response to a field in VASP, 4 runs (98 to 103 atoms): 677 to 1,993 s each on 16 vCPUs (AMD EPYC, Intel Xeon).", "r²SCAN+rVV10 force constants in VASP, 4 runs (98 to 103 atoms): 549 to 813 s each on 16 vCPUs (AMD EPYC).", "r²SCAN+rVV10 elastic constants in VASP, 6 runs (98 to 103 atoms): 676 to 1,325 s each on 16 vCPUs (AMD EPYC, Intel Xeon).", "HSE06 levels in VASP, 4 runs (98 to 103 atoms): 119 to 255 s each on 16 vCPUs (AMD EPYC, Intel Xeon).", "r²SCAN optical spectrum in VASP, 4 runs (98 to 103 atoms): 538 to 750 s each on 16 vCPUs (AMD EPYC)."]}